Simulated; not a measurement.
{"formula": "SrNpHfO6", "space_group": "P-31c", "property": "electric field gradients and quadrupole couplings", "method": {"name": "r²SCAN+U (U = 1 eV on Np)", "program": "dft", "known_error": "In our tests on 74 crystals, none a known magnet or with a U, 83 quadrupole couplings lay typically 10% from the measured ones, but small ones can be far off, and in four salts with nearly degenerate d orbitals Fe's Mössbauer splittings were mostly 1.6 to 3 times too large."}, "notes": ["The gradients are for atoms at rest. Vzz is the tensor's principal value of largest size. A coupling is the size of eQVzz/h, for the isotope's tabulated quadrupole moment Q (Stone, IAEA, INDC(NDS)-0833, 2021).", "Spin–orbit coupling is left out, which can move the gradients at and beside Np and Hf. In our tests it moved some heavy elements' by next to nothing, and Bi's in Bi₂Se₃ by over half.", "The gradients are those of the magnetic state, whose order, uneven filling of the orbitals or slight distortion can give a site a gradient or an asymmetry that the structure's symmetry forbids. Where it makes a site's atoms differ, the largest is given. An NQR line leaves out the hyperfine field of that order, which would split it.", "The remaining notes are on the crystal's structure and ground state.", "The ground state's moments on neptunium are the spins alone, without the orbital moments that spin–orbit coupling brings. The real moments on neptunium, and their order, may be quite different, or they may vanish.", "With spin–orbit coupling a gap in r²SCAN+U is usually too narrow, so it needn't be nearer the real one than the gap without.", "r²SCAN+U can choose the wrong magnetic order, or give one to a crystal that really has none."], "caution": "The crystal's structure or ground state is in some doubt; see the notes after the results.", "values": {"sites": {"Sr": {"Vzz_1e21_V_per_m2": -0.51, "asymmetry": 0.0, "isotope": "87Sr", "quadrupole_coupling_size_MHz": 3.73, "highest_NQR_line_MHz": 0.621}, "Np": {"Vzz_1e21_V_per_m2": null}, "Hf": {"Vzz_1e21_V_per_m2": 13.6, "asymmetry": 0.0, "isotope": "177Hf", "quadrupole_coupling_size_MHz": 1110, "highest_NQR_line_MHz": 238}, "O": {"Vzz_1e21_V_per_m2": 2.39, "asymmetry": 0.42, "Vzz_axis": "at 13° to its shortest bond (to Np)", "isotope": "17O", "quadrupole_coupling_size_MHz": 1.48, "highest_NQR_line_MHz": 0.43}}}, "structure": {"cell": {"a": 5.601, "c": 10.348}, "sites": [["Sr", "2b", 0, 0, 0], ["Np", "2c", "1/3", "2/3", 0.25], ["Hf", "2d", "2/3", "1/3", 0.25], ["O", "12i", 0.0026, 0.3724, 0.1449]], "relaxed_in": "r²SCAN+U (U = 1 eV on Np)", "starting_structure": "a calculated one from the Alexandria database"}, "ground_state": {"method": "r²SCAN+U", "program": "dft", "energy_above_hull_meV_per_atom": 85, "magnetic_order": "ferromagnetic", "kind_of_order_is_decided_in_this_method": false}, "notes_on_the_results": {"notes": ["In 10²¹ V/m², Vzz comes out as +37.5 (asymmetry 0.00) at Np. That isn't given as a value, since the f shell may be partly filled, and this calculation can't be relied on for which of its orbitals are filled.", "By Löwdin's projections, O's p orbital along the axis of Vzz holds 1.54 electrons, and the two across it 1.64 each on average. These counts move charge from anions to cations, so they compare only between sites with like neighbours, and to about 0.03 electron. In our tests an imbalance of under 0.2 electron followed the gradient poorly.", "The remaining notes are on the crystal's structure and ground state.", "The magnetic order is undecided, since the lowest states are too close to rank with confidence.", "The gap depends on the order: in r²SCAN+U and on the same k-points, another state, with opposed spins and no net moment, has a gap that is 0.10 eV wider.", "The electrons with a U may settle in several states, and this is the lowest that a search found in this cell."]}, "run_times": {"this_property": ["r²SCAN+U single point with electric field gradients (18 atoms, 196 k-points, spin-polarised): 42 s on 16 vCPUs (Intel Xeon).", "r²SCAN+U single point (18 atoms, 196 k-points, spin-polarised): 37 s on 16 vCPUs (Intel Xeon).", "Together these used 21 vCPU-minutes."]}}